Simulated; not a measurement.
{"formula": "SiSe2", "space_group": "P2_1/c", "property": "point defect", "of": {"defect": "F on Se's site", "site": ["Se", "4e", 0.0084, 0.0488, 0.7524]}, "method": {"name": "HSE06 supercell at one k-point, with the atoms held where r²SCAN+rVV10 left them after a search in PBEsol, and corrected for its size", "program": "VASP 6.6.1, with our DFT code for the band gap and the permittivities, and pydefect 0.10.1 for the correction", "known_error": "Twenty donors' levels were 0.13 eV from measured ones on average, but the eight deeper than 0.1 eV were 0.3 off and the worst 1.2."}, "notes": ["Only the nearest neighbours are listed, so longer bonds may be left out.", "The remaining notes are on the crystal's structure and ground state.", "The gap in r²SCAN+rVV10 is typically 20 to 30% too narrow, by our tests."], "caution": "Some of these results are doubtful; see the notes after them.", "structure": {"cell": {"a": 6.302, "b": 16.984, "c": 6.173, "beta": 100.23}, "sites": [["Si", "4e", 0.1231, 0.0644, 0.1221], ["Si", "4e", 0.3649, 0.1951, 0.3578], ["Se", "4e", 0.0084, 0.0488, 0.7524], ["Se", "4e", -0.0024, 0.6809, 0.2584], ["Se", "4e", 0.4929, 0.1918, 0.7288], ["Se", "4e", 0.4856, 0.0778, 0.2434]], "relaxed_in": "r²SCAN+rVV10", "starting_structure": "a calculated one from the Materials Cloud three-dimensional crystals database, as copied in the data set Massive Atomic Diversity"}, "values": {"host_band_gap_eV": 3.24, "stable_charges": [1, 0, -1], "transition_levels": [{"charges": "+1/0", "above_valence_band_eV": 1.34, "below_conduction_band_eV": 1.91}, {"charges": "0/-1", "above_valence_band_eV": 2.1, "below_conduction_band_eV": 1.14}]}, "ground_state": {"method": "r²SCAN+rVV10", "program": "our DFT code", "energy_above_hull_meV_per_atom": 0, "magnetic_order": "none"}, "notes_on_the_results": {"notes": ["Charges from +1 to −1 were calculated, in a supercell of 72 atoms whose images lie 9.6 Å apart. There, at one mean-value k-point, away from Γ, VASP relaxed ten defect structures with PBEsol, and then, with r²SCAN+rVV10, the best at each charge that the defect held. A relaxation stops, often at its first step in the second functional, once it is predicted to gain under 4 meV more in the first or 8 meV in the second, and that gain is counted. One that runs out of steps may have up to 50 meV left. The size correction (after Kumagai and Oba) uses a static permittivity of 5.0 to 7.2 by axis. Of three sites it is on the one that is lowest at a charge of +1, by 0.00 and 0.05 eV in PBEsol. Its other charges were started only there, and on another site its levels may differ. Of the four sites that Se has, only three were calculated.", "VASP then ran HSE06 on three of the defect's structures and on the perfect cell, with the atoms held. Those are the states that were stable in r²SCAN or might become so, and the hybrid hasn't tested any other charge. The valence-band top is the perfect cell's highest level, moved by r²SCAN's step from its k-point to the true top, and the gap of 3.2 eV is HSE06's by our DFT code.", "As the Fermi level rises through the gap, the defect's charge goes from +1 to 0, then −1. (+1/0) lies 1.34 eV above the valence-band top and 1.91 eV below the conduction-band bottom. (0/−1) lies 2.10 eV above the valence-band top and 1.14 eV below the conduction-band bottom.", "Counting from the valence-band top, the study from r²SCAN+rVV10's energies, in the same gap, has (+1/0) at 1.22 eV; (0/−1) at 2.05 eV.", "At a charge of +1, it has 2 Si at 1.85 Å, where Se had 2 Si at 2.28 Å, and lies 1.0 Å off the site. At a charge of 0, with one unpaired electron and 47% of the atoms' spin on one Si, it has 1 Si at 1.61 Å, where Se had 2 Si at 2.28 Å (of which 1 Si is now 2.94 Å away), and lies 0.9 Å off the site. At a charge of −1, it has 1 Si at 1.62 Å, where Se had 2 Si at 2.28 Å (of which 1 Si is now 2.95 Å away), and lies 1.2 Å off the site, and one Si atom has moved 0.7 Å off its site.", "HSE06 often makes so wide a gap too narrow, by a few tenths of an eV or, in the widest, by over 2 eV, so levels may lie further from one edge or both than is given, and one just inside the true gap may be missed."]}, "run_times": {"this_property": ["Our DFT code, r²SCAN single point, 2 runs (24 atoms): 21 s (16 k-points) and 58 s (64 k-points) on 4 vCPUs (Intel Xeon 6975P-C).", "Our DFT code, r²SCAN single point with band energies, 4 runs (24 atoms): from 17 s (30 k-points, bands at 4 k-points) to 80 s (16 k-points, bands at 30 k-points) on 4 vCPUs, summing to 3.1 min.", "Our DFT code, HSE06 single point with band energies (24 atoms, 16 k-points, bands at 2 k-points): 3.0 min on 32 vCPUs (AMD EPYC).", "Our DFT code, r²SCAN DFPT Γ-point phonons, permittivity and Born charges with their ground state (24 atoms, 30 k-points, further k-points of its own for the field's response): 8 s on one H100 GPU.", "pydefect, finite-size charge corrections, 11 runs: 2 to 3 s each on 4 vCPUs (Intel Xeon), summing to 23 s.", "Its runs, timed or not, include those on the perfect crystal, and the semilocal search for the defect's structures."]}}